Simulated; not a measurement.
{"material": "amorphous Ge₄₂Te₅₈", "family": "selector and phase-change alloys", "design": {"base": "Ge", "second": "Te", "second_percent": 58, "third": null, "third_percent": 0, "fourth": null, "fourth_percent": 0}, "nominal_atomic_percent": {"Ge": 42.0, "Te": 58.0}, "method": "One cell of this glass, which learned potentials quenched from the melt and DFT then relaxed. One cell's values scatter about the glass's. The melts were cooled under a load, which was chosen to bring six trial glasses near their measured densities. So fast a quench leaves more disorder than a real glass has, and the composition may really crystallise or unmix. VASP then calculated the cells in r²SCAN+rVV10 at one k-point, without spin. A learned potential proposes how the ions follow a strain or a field, and directions in which it slides are pinned. That can leave one cell's modulus a fifth too high. The moduli are Voigt's averages, an upper bound. Neighbours are counted within 0.4 Å of the sum of their covalent radii but not across four-membered rings, and their means are over the atoms. The mean bond length averages each kind of bond's median. The formation energy is from the elements' crystals and molecules, with no correction. The electrons' responses are plain r²SCAN's. The spectrum is of independent electrons on a finer mesh, with the empty bands raised by HSE06's shift. Tauc's line is fitted where α is 100,000 to 400,000 per cm. The index is at 1550 nm, from that spectrum alone. The index leaves out the defects' absorption, below the Tauc gap or under 0.25 eV in r²SCAN. A nearly gapless cell's index can be a fifth from the others'.", "check_against_measurements": {"summary": "Against measurements on chalcogenide films and glasses, this method's mean error, and its root-mean-square error in a change, were: density 3% low and 4% (32 cases, and 1 with no value); Young's modulus 14% low and 20% (32 cases); index 7% high and 11% (18 cases); dielectric constant κ 4% high and 24% (8 cases, and 2 with no value); Tauc gap 22% low and 29% (27 cases). Over amorphous materials of all sorts, they were 1% high and 2% for 50 bond lengths, and 1% high and 13% for 53 coordination numbers. Between like materials the Tauc gap did no better than predicting no change. There were too few cases to judge dielectric constant κ. No formation energy or thermal conductivity was compared.", "properties": {"density": {"bar": "met", "least_change_taken_as_resolved": "10%"}, "Young's modulus": {"bar": "missed, with an error in a change of 20%, against a bar of 13% and 44% for predicting no change", "least_change_taken_as_resolved": "22%"}, "refractive index": {"bar": "missed, with an error in a change of 11%, against a bar of 3.5% and 22% for predicting no change", "least_change_taken_as_resolved": "13%"}, "mean bond length": {"bar": "missed, with an error in a change of 2.7% among films, against a bar of 2% and 22% for predicting no change", "least_change_taken_as_resolved": "4%"}, "mean coordination number": {"bar": "missed, with an error in a change of 13% (15% among films), against a bar of 10% and 69% for predicting no change", "least_change_taken_as_resolved": "17%"}}, "failed": {"Tauc gap, between like materials": "an error in a change of 29%, against a bar of 9% and 24% for predicting no change"}}, "atoms_in_the_cell": {"Ge": 42, "Te": 58}, "density_g_per_cm3": 5.732, "youngs_modulus_gpa": 32.902, "mean_coordination": 2.88, "mean_bond_length_angstrom": 2.744, "formation_energy_ev_per_atom": 0.045, "refractive_index": 4.939, "bulk_modulus_gpa": 23.399, "shear_modulus_gpa": 12.998, "hse06_gap_between_levels_at_gamma_ev": 0.342, "failures": ["It gave no response to a field. Its gap in r²SCAN is under 0.25 eV, which is too narrow for a finite field."], "structure_from_the_learned_potential": {"cubic_cell_side_angstrom": 14.4, "positions_angstrom": {"Ge": [[10.556, 10.805, 10.114], [8.523, 12.704, 1.841], [1.933, 2.972, 8.939], [2.687, 2.708, 12.236], [11.586, 5.712, 6.885], [1.071, 6.942, 8.765], [1.09, 12.366, 14.315], [6.842, 10.059, 8.447], [6.695, 4.501, 0.84], [13.304, 8.103, 2.049], [2.951, 2.128, 5.537], [7.13, 1.532, 4.982], [2.5, 10.207, 8.515], [10.95, 14.272, 4.218], [14.314, 9.242, 5.455], [13.198, 10.06, 7.48], [0.175, 5.372, 12.965], [9.852, 0.318, 10.849], [8.21, 3.912, 11.257], [11.217, 8.871, 4.707], [9.554, 6.255, 2.67], [10.979, 5.116, 13.939], [8.778, 7.622, 11.267], [3.016, 13.256, 1.3], [5.534, 3.353, 8.338], [0.014, 0.742, 3.239], [4.968, 11.814, 0.562], [12.432, 3.378, 10.247], [5.077, 5.539, 4.662], [2.53, 2.945, 1.951], [8.781, 1.828, 14.333], [7.861, 11.262, 12.543], [4.046, 11.052, 11.574], [11.897, 11.829, 13.934], [5.859, 12.548, 4.982], [6.033, 9.074, 4.938], [13.568, 2.133, 6.457], [7.729, 6.234, 8.113], [9.714, 2.648, 7.689], [5.86, 8.282, 14.155], [0.043, 10.662, 11.099], [2.911, 5.394, 1.343]], "Te": [[7.778, 1.687, 9.765], [12.984, 8.071, 9.103], [4.08, 10.766, 4.277], [14.202, 3.065, 14.121], [7.803, 10.89, 5.777], [4.052, 1.634, 10.246], [10.612, 11.956, 3.126], [0.462, 11.812, 8.404], [2.377, 13.8, 3.765], [11.78, 1.068, 8.948], [10.228, 4.965, 9.247], [0.239, 1.691, 11.737], [13.498, 13.916, 0.47], [13.949, 4.343, 8.193], [2.415, 8.664, 10.57], [12.172, 5.111, 1.817], [11.102, 11.481, 7.332], [2.924, 6.815, 3.496], [10.75, 2.69, 12.844], [13.34, 6.942, 4.679], [6.552, 14.082, 2.886], [4.741, 5.77, 13.838], [8.425, 12.423, 9.994], [14.104, 10.127, 14.016], [6.409, 9.062, 11.501], [3.564, 9.695, 14.326], [7.462, 4.124, 6.324], [6.685, 7.268, 3.088], [9.342, 13.703, 13.96], [3.52, 1.137, 0.101], [1.174, 7.013, 0.283], [1.482, 0.767, 7.488], [11.192, 3.466, 5.45], [1.782, 12.718, 11.794], [10.466, 8.743, 2.098], [2.007, 5.244, 11.141], [6.042, 5.38, 10.108], [6.582, 2.625, 13.255], [5.54, 7.838, 7.231], [2.216, 8.508, 6.509], [3.332, 4.475, 7.124], [9.165, 0.102, 6.113], [11.538, 1.646, 2.377], [5.413, 0.163, 6.618], [9.327, 8.566, 8.724], [14.37, 10.471, 3.225], [8.632, 6.243, 14.153], [8.93, 2.73, 2.395], [12.379, 6.549, 12.248], [13.233, 13.878, 5.353], [4.459, 11.836, 8.756], [9.486, 6.969, 5.494], [12.32, 12.553, 11.329], [4.942, 3.203, 3.21], [10.226, 9.479, 12.583], [7.233, 10.528, 1.297], [5.584, 13.071, 12.721], [0.609, 3.23, 4.378]]}}, "structure_relaxed_by_dft": {"cubic_cell_side_angstrom": 14.466, "positions_angstrom": {"Ge": [[10.721, 10.923, 10.237], [8.581, 12.698, 1.792], [2.007, 3.097, 8.989], [2.691, 2.889, 12.457], [11.686, 5.798, 6.953], [1.057, 7.066, 8.925], [1.076, 12.365, 14.406], [6.94, 10.113, 8.423], [6.671, 4.414, 0.928], [13.36, 8.235, 1.994], [2.924, 2.153, 5.615], [7.195, 1.458, 4.932], [2.539, 10.265, 8.569], [10.997, 14.338, 4.282], [14.429, 9.293, 5.437], [13.203, 10.115, 7.427], [0.17, 5.484, 13.017], [9.911, 0.283, 10.827], [8.258, 3.862, 11.285], [11.17, 8.806, 4.728], [9.482, 6.408, 2.446], [11.055, 5.105, 13.91], [8.72, 7.79, 11.376], [3.038, 13.183, 1.369], [5.626, 3.363, 8.33], [0.056, 0.628, 3.259], [5.043, 11.777, 0.655], [12.593, 3.44, 10.301], [5.131, 5.437, 4.663], [2.509, 2.891, 2.018], [8.818, 1.85, 14.419], [7.801, 11.307, 12.6], [4.021, 11.179, 11.62], [11.91, 11.938, 14.031], [5.935, 12.588, 4.933], [6.04, 9.101, 4.929], [13.542, 2.092, 6.589], [7.913, 6.259, 8.033], [9.809, 2.697, 7.691], [5.828, 8.248, 14.262], [0.008, 10.792, 11.093], [2.794, 5.366, 1.435]], "Te": [[7.854, 1.648, 9.743], [12.953, 8.116, 9.074], [4.043, 10.837, 4.403], [14.231, 3.195, 14.236], [7.875, 10.89, 5.696], [4.03, 1.841, 10.384], [10.664, 12.03, 3.17], [0.461, 11.854, 8.397], [2.432, 13.791, 3.817], [11.949, 1.147, 8.936], [10.312, 4.961, 9.283], [0.255, 1.791, 11.861], [13.562, 13.967, 0.578], [14.086, 4.447, 8.194], [2.389, 8.799, 10.716], [12.167, 5.17, 1.768], [11.168, 11.682, 7.473], [2.951, 6.772, 3.592], [10.847, 2.63, 12.876], [13.398, 7.013, 4.635], [6.587, 14.096, 2.747], [4.698, 5.728, 14.034], [8.487, 12.434, 10.077], [14.084, 10.162, 14.082], [6.338, 9.096, 11.565], [3.575, 9.693, 14.463], [7.456, 4.049, 6.268], [6.669, 7.261, 3.01], [9.372, 13.764, 13.975], [3.46, 0.99, 0.142], [1.18, 7.101, 0.332], [1.526, 0.845, 7.591], [11.365, 3.542, 5.461], [1.766, 12.807, 11.868], [10.49, 8.857, 2.059], [2.06, 5.312, 11.208], [6.216, 5.393, 10.071], [6.55, 2.619, 13.362], [5.62, 7.843, 7.245], [2.201, 8.49, 6.588], [3.443, 4.544, 7.131], [9.227, 0.11, 6.179], [11.53, 1.569, 2.37], [5.477, 0.069, 6.611], [9.321, 8.604, 8.828], [0.052, 10.502, 3.168], [8.67, 6.186, 14.088], [8.987, 2.868, 2.403], [12.426, 6.639, 12.267], [13.299, 13.885, 5.379], [4.45, 11.977, 8.891], [9.503, 6.803, 5.428], [12.403, 12.759, 11.455], [4.987, 3.168, 3.107], [10.191, 9.598, 12.728], [7.362, 10.45, 1.289], [5.543, 13.157, 12.868], [0.648, 3.174, 4.331]]}}, "run_times": ["melt and quench on a learned NEP in LAMMPS, and an anneal on PET-MAD-S 1.6, 6 runs (100 atoms): 656 to 902 s each on 4 vCPUs (Intel Xeon).", "r²SCAN+rVV10 relaxation in VASP, 6 runs (100 atoms): 395 to 958 s each on 16 vCPUs (AMD EPYC, Intel Xeon).", "r²SCAN response to a field in VASP (100 atoms): 2,610 s on 16 vCPUs (AMD EPYC).", "r²SCAN+rVV10 force constants in VASP (100 atoms): 658 s on 16 vCPUs (Intel Xeon).", "r²SCAN+rVV10 elastic constants in VASP, 6 runs (100 atoms): 773 to 1,177 s each on 16 vCPUs (AMD EPYC, Intel Xeon).", "HSE06 levels in VASP, 4 runs (100 atoms): 123 to 243 s each on 16 vCPUs (AMD EPYC, Intel Xeon).", "r²SCAN optical spectrum in VASP, 4 runs (100 atoms): 327 to 457 s each on 16 vCPUs (AMD EPYC, Intel Xeon).", "r²SCAN response to a field in VASP, with no result, 3 runs: 69 to 143 s each on 16 vCPUs (AMD EPYC, Intel Xeon)."]}